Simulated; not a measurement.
{"subject": "ZnO with Hf on 2.08% of the Zn sites (8.8×10²⁰ cm⁻³)", "series": ["Dopants on 2.08% of the Zn sites of ZnO (8.8×10²⁰ cm⁻³)", "Hf on Zn in ZnO"], "host": {"name": "ZnO", "space_group": "P6_3mc", "conventional_vectors_ang": {"a": [3.235, 0.0, 0.0], "b": [-1.618, 2.802, 0.0], "c": [0.0, 0.0, 5.212]}, "about": "Its lattice was relaxed beforehand in our DFT code, with r²SCAN.", "conduction_edge_at": "Γ", "valence_edge_at": "Γ"}, "cell": {"about": "One neutral dopant in a periodic cell with the undoped lattice, so the dopants form an ordered array, all of them substitutional, with no pairs, clusters or compensating defects. It doesn't show whether so much can be dissolved, or how much of it would be active in a real sample. In particular, one neutral dopant can't form a negative DX centre by taking another's electron.", "formula": "Zn47O48Hf", "nearest_dopants_apart_ang": 10.4, "vectors_ang": [[0.0, 0.0, -10.423], [-9.706, -5.604, 0.0], [-9.706, 5.604, 0.0]]}, "structure": {"method": "r²SCAN in VASP 6.6.1 (our patched build), on a k-mesh of 3×3×3, through Γ, with our own optimiser. PBEsol first relaxed 6 starts with no symmetry in a cell of 72 atoms: the dopant on its site, with its neighbours moved out or in, with a bond broken in either of two ways, and shaken. r²SCAN then relaxed the lowest few there, each with the symmetry that it nearly had, and the best once more with no symmetry and a bond stretched. That search was repeated in a cell of 32 atoms, where free electrons cost more, and its best form, if new, was tried too. The lowest, and up to five others that might be lower at this concentration, were then relaxed in this cell. A form with less symmetry is taken only if it's lower by about 0.03 eV. In r²SCAN, a dopant whose valence differs from the replaced atom's began with a moment, and unless one is given lost it, or was lower without it. A hybrid's own relaxation, which wasn't run, might trap a carrier that this leaves free.", "known_error": "The search can miss a lower form for a dopant with two or more spare electrons. ", "site": "Zn site, beside 4 O", "point_group": "3m", "keeps_the_site's_symmetry": true, "dopant's_move_ang": 0.06, "bonds_ang": ["O 1.959", "O 1.959", "O 1.959", "O 1.965"], "the_replaced_atom's_bonds_ang": ["O 1.971", "O 1.971", "O 1.971", "O 1.978"], "atoms_near_the_dopant_ang": ["Hf 0.000 0.000 0.000", "O -1.627 -0.939 -0.556", "O 0.000 1.878 -0.556", "O 1.627 -0.939 -0.556", "O 0.000 0.000 1.965", "O 0.000 0.000 -3.009", "Zn -1.681 -0.971 -2.634", "Zn 0.000 1.941 -2.634", "Zn 1.681 -0.971 -2.634", "Zn -3.336 0.015 0.086", "Zn 1.655 -2.897 0.086", "Zn -1.655 -2.897 0.086", "Zn 1.681 2.881 0.086", "Zn -1.681 2.881 0.086", "Zn 3.336 0.015 0.086", "Zn -1.671 -0.964 2.750", "Zn 0.000 1.929 2.750", "Zn 1.670 -0.965 2.750", "O 0.000 -3.704 -0.571", "O 3.208 1.852 -0.571", "O -3.208 1.852 -0.571", "O -3.218 -0.003 2.042", "O 1.612 -2.786 2.042", "O -1.612 -2.786 2.042", "O 1.606 2.789 2.042", "O -1.606 2.789 2.042", "O 3.218 -0.003 2.042"]}, "lattice_strain": {"method": "r²SCAN in VASP 6.6.1 (our patched build): the doped cell's stress, less the undoped cell's and corrected for the plane waves' cutoff and the forces left on its atoms, over the host's stiffness. This is the strain that would free the cell, to first order, averaged over the dopant's orientations. It includes the free carriers' own effect. The bands below are at the undoped lattice, and the gap's further change is the undoped host's under this strain, in r²SCAN.", "known_error": "Against measured lattices, for 17 dopants in Si, Ge, diamond, GaAs, GaSb and two oxides, the median error in the strain over the dopants' density was 0.25 Å³, or 9%, with every sign right, which passed our check. In those oxides, Nb's in SrTiO₃ was 1% too large, and Sn's in In₂O₃ 37% too small. It has no layered host.", "mean_linear_strain_percent": 0.4, "by_axis_percent": {"across c": 0.414, "along c": 0.373}, "linear_strain_over_the_dopants'_density_ang3": 4.54, "gap's_further_change_eV": -0.017}, "bands": {"method": "Each method is a self-consistent run in VASP 6.6.1 (our patched build) on the structure above, with a Gaussian smearing of 0.08 eV and no spin–orbit coupling. Our own script unfolds its orbitals by projecting them on the host's Bloch states. A doped cell's band edge is where most of the weight of the host's edge state has gone, so the dopant's own states may lie in the gap beyond it. Where the dopant splits degenerate states, an edge or valley is the mean of those that fold onto one k-point of the cell. Changes are from the same cell with no dopant, and an edge's own shift is against the mean potential at the cores of the host's atoms beyond the dopant's neighbours. A share on an atom is that of the weight within all the atoms' spheres. Carriers count as free where over half of their orbital (or 35%, if that gives a whole number of them) lies on the host's few states nearest the edge, or nearly all on its nearest dozen, and the edge itself holds some. Two filled orbitals that share one such state evenly count as one. The plane waves reach 430 eV, with the PAW files Hf_pv, O_GW and Zn_GW. The undoped host's Fermi surface for that many carriers comes from fine k-meshes of its primitive cell, in the same method, at 0 K, and gives the rigid bands' values. The unfolded band's shift and slope at one pair of k-points then give the values with the dopant, and those with the same carriers in a uniform background in its place. Those points lie away from the array's Bragg planes, on HSE06's surface for the nearest of 0.5, 1, 2 or 3 carriers in the cell. An ordered array also slows an orbital just by mixing in the host's states that it folds nearby, as a random alloy wouldn't. So the slope is divided by that which the same mixture of up to 14 of the nearest would have in the rigid bands. The Fermi level and the edges keep the array's repulsion between those states, except among nearly level ones, whose mean is taken. The optical mass is ne²/ε₀ωp², with ωp unscreened, so a measured plasma edge lies lower by about √ε∞. It has no enhancement by phonons. None of these functionals has the carriers' dynamical screening, which narrows a real doped crystal's gap, and only the hybrid has part of their exchange. The absorption edge is the lowest vertical transition that the carriers don't block, whether or not it's allowed, with no excitons or band tails. The band that holds no carriers is taken to shift as its edge does. The array folds host states near the conduction edge onto each other, and the dopant's self-consistent potential mixes them. The scattering potential is the root-mean-square matrix element between those that first become nearly level, about 1.05 eV from the edge and 0.60 Å⁻¹ apart, times the cell's volume. Where a second band is nearly level at the same wavevector, the mean includes the element with it too, which may be zero by symmetry. In the Born approximation the rate of scattering between them goes as its square. It isn't a mobility, and says nothing of scattering between other states. It's left out where the dopant mixes them strongly with further levels. Levels are from the doped cell's valence edge, and their ranges are over the k-points that were run. The dopant's own are the states with over a quarter of their weight on it, within the energies that were looked at.", "known_error": "The masses missed our check against measured plasma energies: for 10 pairs of host and dopant, HSE06's median error was 32%, and the meta-GGAs' 19 to 34%. In HSE06, Mo in In₂O₃ got no mass, and counts as a miss. P in Ge was within 1%, Sn in In₂O₃ about 10% too light, C in GaAs 45% too heavy, and Nb in SrTiO₃ 65% too light. Two labs' masses for Al in ZnO themselves differ by a factor of 1.8. The rise of the absorption edge, or of the Fermi level over the valence edge, missed our check: for 10 donors in oxides and GaN, HSE06's was always above the measured one, by a median of 0.24 eV, or 82%, and the meta-GGAs' by 0.23 to 0.29 eV. It had the right order in 39 of the 41 pairs of one lab's samples that differ by over 0.05 eV. The gap's narrowing by carriers missed our check: for Si in β-Ga₂O₃ and Zn in GaAs, HSE06 gave only about 12% of that inferred from measurements, and the meta-GGAs about 5%. In our tests on F in ZnO and Al in Si, a cutoff of 620 eV with finer grids moved the meta-GGAs' change of gap, Fermi level and mass by at most 1%. For Al in 54 atoms of Si, a finer k-mesh moved HSE06's by 3%, 1% and under 1%. The array's shape matters. For 147 dopants in two shapes of cell, scaled to one concentration, r²SCAN's change of gap differed by a median of 0.012 eV (28% of it), and for one in ten by over 0.04 eV, or more than its own size. Between two shapes of cell, for 120 donors and acceptors in r²SCAN, the dopant's effect on the Fermi level differed by a median of 0.006 eV (2% of its depth), and for one in ten by over 0.04 eV (9%). Its effect on the mass differed by under 4% of the mass for nine in ten.", "HSE06, a screened hybrid": {"k_mesh": "2×2×2, shifted off Γ", "spin": "It was run without spin.", "outcome": "Each dopant gives 2 free electrons to the host's conduction band, or 1.8×10²¹ cm⁻³.", "undoped_gap_eV": 2.513, "gap_change_eV": -0.189, "conduction_edge": {"shift_eV": -0.213, "weight_kept_percent": 99, "on_the_dopant_percent": 1.2}, "valence_edge": {"shift_eV": -0.024, "weight_kept_percent": 87, "on_the_dopant_percent": 0.1}, "free_electrons": {"with_the_dopant": {"fermi_level_above_the_conduction_edge_eV": 1.483, "fermi_level_above_the_valence_edge_eV": 3.807, "absorption_edge's_rise_eV": 1.476, "optical_mass_in_electron_masses": 0.484, "unscreened_plasma_energy_eV": 2.24}, "undoped_in_a_uniform_background": {"gap_change_eV": -0.192, "fermi_level_above_the_conduction_edge_eV": 1.507, "absorption_edge's_rise_eV": 1.497, "optical_mass_in_electron_masses": 0.479, "unscreened_plasma_energy_eV": 2.25}, "undoped_with_rigid_bands": {"fermi_level_above_the_conduction_edge_eV": 1.443, "absorption_edge's_rise_eV": 1.626, "optical_mass_in_electron_masses": 0.494, "optical_mass_by_axis": {"across c": 0.5, "along c": 0.481}, "unscreened_plasma_energy_eV": 2.22, "states_at_the_fermi_level_per_eV_cm3": 2.5e+21}}, "band_at_the_fermi_surface": {"slope_over_the_undoped_band's": 1.02, "with_only_the_seven_nearest_put_down_to_the_array": 1.02, "with_the_array's_own_slowing": 1.02, "weight_kept_percent": 98, "on_the_dopant_percent": 1.0, "mostly_in_its_shell": "s", "on_the_replaced_atom_when_undoped_percent": 0.9}, "scattering_potential_for_electrons_eV_ang3": 36.0}, "r²SCAN, a meta-GGA": {"k_mesh": "3×3×3, through Γ", "spin": "It was run without spin.", "outcome": "Each dopant gives 2 free electrons to the host's conduction band, or 1.8×10²¹ cm⁻³.", "undoped_gap_eV": 1.232, "gap_change_eV": -0.037, "conduction_edge": {"shift_eV": -0.049, "weight_kept_percent": 99, "on_the_dopant_percent": 1.1}, "valence_edge": {"shift_eV": -0.012, "weight_kept_percent": 87, "on_the_dopant_percent": 0.1}, "free_electrons": {"with_the_dopant": {"fermi_level_above_the_conduction_edge_eV": 1.451, "fermi_level_above_the_valence_edge_eV": 2.646, "absorption_edge's_rise_eV": 1.588, "optical_mass_in_electron_masses": 0.528, "unscreened_plasma_energy_eV": 2.15}, "undoped_in_a_uniform_background": {"gap_change_eV": -0.037, "fermi_level_above_the_conduction_edge_eV": 1.481, "absorption_edge's_rise_eV": 1.618, "optical_mass_in_electron_masses": 0.522, "unscreened_plasma_energy_eV": 2.16}, "undoped_with_rigid_bands": {"fermi_level_above_the_conduction_edge_eV": 1.471, "absorption_edge's_rise_eV": 1.645, "optical_mass_in_electron_masses": 0.523, "optical_mass_by_axis": {"across c": 0.53, "along c": 0.509}, "unscreened_plasma_energy_eV": 2.16, "states_at_the_fermi_level_per_eV_cm3": 2.6e+21}, "rigid_bands'_change_with_spin_orbit_coupling": {"fermi_level's_depth_eV": 0.0, "optical_mass_percent": 0}}, "band_at_the_fermi_surface": {"slope_over_the_undoped_band's": 0.99, "with_only_the_seven_nearest_put_down_to_the_array": 0.99, "with_the_array's_own_slowing": 0.99, "weight_kept_percent": 98, "on_the_dopant_percent": 0.9, "mostly_in_its_shell": "s", "on_the_replaced_atom_when_undoped_percent": 0.9}, "scattering_potential_for_electrons_eV_ang3": 18.0}, "TASK, a meta-GGA made for band gaps": {"k_mesh": "3×3×3, through Γ", "spin": "It was run without spin.", "outcome": "Each dopant gives 2 free electrons to the host's conduction band, or 1.8×10²¹ cm⁻³.", "undoped_gap_eV": 2.066, "gap_change_eV": -0.095, "conduction_edge": {"shift_eV": -0.102, "weight_kept_percent": 99, "on_the_dopant_percent": 1.1}, "valence_edge": {"shift_eV": -0.007, "weight_kept_percent": 87, "on_the_dopant_percent": 0.1}, "free_electrons": {"with_the_dopant": {"fermi_level_above_the_conduction_edge_eV": 1.392, "fermi_level_above_the_valence_edge_eV": 3.363, "absorption_edge's_rise_eV": 1.476, "optical_mass_in_electron_masses": 0.51, "unscreened_plasma_energy_eV": 2.18}, "undoped_in_a_uniform_background": {"gap_change_eV": -0.093, "fermi_level_above_the_conduction_edge_eV": 1.419, "absorption_edge's_rise_eV": 1.505, "optical_mass_in_electron_masses": 0.503, "unscreened_plasma_energy_eV": 2.2}, "undoped_with_rigid_bands": {"fermi_level_above_the_conduction_edge_eV": 1.4, "absorption_edge's_rise_eV": 1.58, "optical_mass_in_electron_masses": 0.505, "optical_mass_by_axis": {"across c": 0.513, "along c": 0.491}, "unscreened_plasma_energy_eV": 2.19, "states_at_the_fermi_level_per_eV_cm3": 2.5e+21}}, "band_at_the_fermi_surface": {"slope_over_the_undoped_band's": 0.99, "with_only_the_seven_nearest_put_down_to_the_array": 0.99, "with_the_array's_own_slowing": 0.99, "weight_kept_percent": 98, "on_the_dopant_percent": 0.9, "mostly_in_its_shell": "s", "on_the_replaced_atom_when_undoped_percent": 0.9}, "scattering_potential_for_electrons_eV_ang3": 28.0, "dopant's_own_levels": [{"shell": "d", "lies": "in the conduction band", "mean_eV": 5.46, "range_eV": [5.37, 5.66], "filled_percent": 0, "on_the_dopant_percent": 68}], "energies_looked_at_eV": [-1.2, 5.5]}, "LAK, a meta-GGA made for gaps and bonding": {"k_mesh": "3×3×3, through Γ", "spin": "It was run without spin.", "outcome": "Each dopant gives 2 free electrons to the host's conduction band, or 1.8×10²¹ cm⁻³.", "undoped_gap_eV": 1.462, "gap_change_eV": -0.025, "conduction_edge": {"shift_eV": -0.036, "weight_kept_percent": 99, "on_the_dopant_percent": 1.2}, "valence_edge": {"shift_eV": -0.011, "weight_kept_percent": 86, "on_the_dopant_percent": 0.1}, "free_electrons": {"with_the_dopant": {"fermi_level_above_the_conduction_edge_eV": 1.415, "fermi_level_above_the_valence_edge_eV": 2.853, "absorption_edge's_rise_eV": 1.565, "optical_mass_in_electron_masses": 0.525, "unscreened_plasma_energy_eV": 2.15}, "undoped_in_a_uniform_background": {"gap_change_eV": -0.015, "fermi_level_above_the_conduction_edge_eV": 1.442, "absorption_edge's_rise_eV": 1.601, "optical_mass_in_electron_masses": 0.519, "unscreened_plasma_energy_eV": 2.16}, "undoped_with_rigid_bands": {"fermi_level_above_the_conduction_edge_eV": 1.437, "absorption_edge's_rise_eV": 1.611, "optical_mass_in_electron_masses": 0.52, "optical_mass_by_axis": {"across c": 0.526, "along c": 0.508}, "unscreened_plasma_energy_eV": 2.16, "states_at_the_fermi_level_per_eV_cm3": 2.6e+21}}, "band_at_the_fermi_surface": {"slope_over_the_undoped_band's": 0.99, "with_only_the_seven_nearest_put_down_to_the_array": 0.99, "with_the_array's_own_slowing": 0.99, "weight_kept_percent": 98, "on_the_dopant_percent": 1.0, "mostly_in_its_shell": "s", "on_the_replaced_atom_when_undoped_percent": 0.9}, "scattering_potential_for_electrons_eV_ang3": 22.0}, "agreement": "The methods agree on the number of free carriers. At the undoped lattice the gap narrows in HSE06, r²SCAN, TASK and LAK. Against the rigid bands', the optical mass changes by no more than 8% in HSE06, r²SCAN, TASK and LAK."}, "run_times": ["PBEsol relaxation of a doped cell in VASP, 6 runs (72 atoms): 341 to 937 s each on 16 vCPUs (AMD EPYC, Intel Xeon).", "r²SCAN relaxation of a doped cell in VASP, 8 runs (32 to 96 atoms): 1,377 to 4,789 s each on 32 vCPUs (AMD EPYC).", "PBEsol relaxation of a doped cell in VASP, 6 runs (32 atoms): 132 to 342 s each on 8 vCPUs (AMD EPYC).", "r²SCAN relaxation of a doped cell in VASP, 3 runs (32 atoms): 934 to 2,148 s each on 16 vCPUs (AMD EPYC, Intel Xeon).", "r²SCAN bands of the doped cell in VASP (96 atoms): 601 s on 32 vCPUs (Intel Xeon).", "r²SCAN bands of the undoped cell in VASP (96 atoms): 672 s on 32 vCPUs (AMD EPYC).", "r²SCAN bands of the undoped cell with carriers in a uniform background in VASP (96 atoms): 1,042 s on 32 vCPUs (AMD EPYC).", "TASK bands of the doped cell in VASP (96 atoms): 1,105 s on 32 vCPUs (AMD EPYC).", "TASK bands of the undoped cell in VASP (96 atoms): 1,101 s on 32 vCPUs (AMD EPYC).", "TASK bands of the undoped cell with carriers in a uniform background in VASP (96 atoms): 1,114 s on 32 vCPUs (AMD EPYC).", "LAK bands of the doped cell in VASP (96 atoms): 1,307 s on 32 vCPUs (AMD EPYC).", "LAK bands of the undoped cell in VASP (96 atoms): 741 s on 32 vCPUs (AMD EPYC).", "LAK bands of the undoped cell with carriers in a uniform background in VASP (96 atoms): 1,429 s on 32 vCPUs (AMD EPYC).", "HSE06 bands of the doped cell in VASP (96 atoms): 8,388 s on 32 vCPUs (Intel Xeon).", "HSE06 bands of the undoped cell in VASP (96 atoms): 9,246 s on 32 vCPUs (AMD EPYC).", "HSE06 bands of the undoped cell with carriers in a uniform background in VASP (96 atoms): 7,851 s on 32 vCPUs (AMD EPYC).", "r²SCAN stress of the doped cell in VASP (96 atoms): 1,483 s on 32 vCPUs (AMD EPYC).", "r²SCAN stress of the undoped cell in VASP (96 atoms): 1,824 s on 32 vCPUs (AMD EPYC)."]}